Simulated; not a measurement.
{"formula": "Ni2PdPt", "space_group": "Cmmm", "property": "Bader charges", "method": {"name": "r²SCAN, with Bader's analysis of the density", "program": "our DFT code", "known_error": "In our tests on over 100 crystals, our DFT code's and VASP's mean charges of an element differed by 0.01 e in the median, and by about 0.3 e at most, in perchlorates, where our DFT code's match a calculation with all the electrons."}, "notes": ["A Bader charge is not an oxidation state: in a salt it's usually smaller, and in an alloy it also counts how the atoms share the space.", "Our own script averages the atoms' charges, and gives any maximum of the density on a bond between two like atoms of a non-metal or metalloid to those atoms.", "Electrons between the atoms, as in an electride, count as an atom's unless the density has a maximum there.", "The values leave out spin–orbit coupling.", "The remaining notes are on the crystal's structure and ground state.", "r²SCAN can give a metal moments that are too large, or that the real one lacks, and can choose the wrong order."], "values": {"mean_charges_e": {"Ni": 0.36, "Pd": -0.2, "Pt": -0.52}, "mean_basin_volumes_Å3": {"Ni": 10.4, "Pd": 14.7, "Pt": 16.8}}, "structure": {"cell": {"a": 5.409, "b": 7.162, "c": 2.696}, "sites": [["Ni", "4e", 0.25, 0.25, 0], ["Pd", "2c", 0.5, 0, 0.5], ["Pt", "2d", 0, 0, 0.5]], "relaxed_in": "r²SCAN", "starting_structure": "a calculated one from the Alexandria database"}, "ground_state": {"method": "r²SCAN", "program": "our DFT code", "energy_above_hull_meV_per_atom": 18, "magnetic_order": "ferromagnetic"}, "run_times": {"this_property": ["Our DFT code, r²SCAN single point with Bader charges (4 atoms, 3,888 k-points, spin-polarised): 65 s on 16 vCPUs (AMD EPYC)."]}}